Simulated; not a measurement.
{"formula": "TlHg2UBr6", "space_group": "Fm-3m", "property": "magnetic ground state among collinear orders", "method": {"name": "r²SCAN+U (U = 1 eV on uranium)", "program": "dft", "known_error": "On oxides and halides of Ce and uranium we have tested it on only two measured magnets, which are too few to give its error."}, "notes": ["The moments are spins alone, and a site's is that within a sphere whose radius is about 0.4 of its atom's shortest bond.", "The values with spin–orbit coupling rest on a further run, with no atom moved and the spins started along c. All the others leave it out. A small change in an actinide's spin doesn't show that the coupling matters little.", "The moments on uranium are the spins alone, without the orbital moment, which opposes the spin and is usually as large or larger. The real moments on uranium, and their order, may be quite different, or they may vanish.", "In our tests on UO₂, CeO₂ and CeF₃, the gap in r²SCAN+U was about 1 to 3 eV too narrow (against the measured gaps in Chen and Kaltsoyannis, J. Phys. Chem. C 126, 11426, 2022; Lukens et al., Chemical Science, 2023; and Itoh et al., Journal of Luminescence, 2009).", "With spin–orbit coupling a gap in r²SCAN+U is usually too narrow, so it needn't be nearer the real one than the gap without."], "caution": "Some of these results are doubtful; see the notes after them.", "structure": {"cell": {"a": 11.891}, "sites": [["Tl", "4a", 0, 0, 0], ["Hg", "8c", 0.25, 0.25, 0.25], ["U", "4b", 0.5, 0.5, 0.5], ["Br", "24e", 0.2738, 0, 0]], "relaxed_in": "r²SCAN+U (U = 1 eV on uranium)", "starting_structure": "a calculated one from the Alexandria database"}, "values": {"magnetic_order": "antiferromagnetic", "kind_of_order_is_decided_in_this_method": true, "net_moment_μB_per_formula_unit": 0.0, "site_moments_μB": {"U": [1.28, -1.28], "Br": [0.05, -0.05]}, "with_spin_orbit": {"sizes_of_spin_moments_μB": {"U": 1.16}}, "without_it_on_the_same_k_points": {"sizes_of_spin_moments_μB": {"U": 1.28}}, "list_of_orders": [{"order": "the ground state's order (spins opposed in half of the U–U pairs at 8.41 Å)", "energy_meV_per_magnetic_atom": -4.0}, {"order": "spins opposed in 2/3 of the U–U pairs at 8.41 Å", "energy_meV_per_magnetic_atom": -0.9}, {"order": "parallel spins", "energy_meV_per_magnetic_atom": 0}, {"order": "no moments", "energy_meV_per_magnetic_atom": 946}]}, "ground_state": {"method": "r²SCAN+U", "program": "dft", "energy_above_hull_meV_per_atom": 180}, "notes_on_the_results": {"notes": ["By their coarse meshes of k-points, the list's energies can be several meV off.", "Spins are opposed in half of the U–U pairs at 8.41 Å and in all at 11.89 Å. The spins form alternating (111) layers, 6.9 Å apart. With its spins parallel, the net moment is 1.00 μB per formula unit, which counts the spin outside the spheres too.", "This is the lowest state found from four collinear starts. The list's distances and energies, per U, are from rougher runs with fewer k-points, on the structure relaxed from parallel spins. With the full k-points, and relaxed only where that promised a gain, this state lies 2.6 meV per U below parallel spins. Relaxing this order promised next to no gain, so its structure is the one to which the parallel start relaxed. In the list, the state at +946 is a metal.", "The electrons with a U may settle in several states, and this is the lowest that a search found in this cell."]}}